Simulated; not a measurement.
{"material": "amorphous Zr₀.₆Ge₀.₄O₂ on 4H-SiC", "family": "amorphous insulators on GaN and silicon carbide", "design": {"channel": "4H-SiC", "host": "Zr", "guest": "Ge", "share": 0.4, "nitrogen": 0}, "what": "one cell of amorphous Zr₀.₆Ge₀.₄O₂", "formula": "Zr21Ge14O70", "method": "Quenched from the melt with the learned potential PET-MAD, which also gave the vibrations, and relaxed with its cell in r²SCAN (our DFT code). The gap with vibrations is from one snapshot, so its difference from the gap at rest is noisy. A gap is at Γ. It passes over one filled level for every 20 anions, and up to as many empty ones that are spread over fewer than ten atoms. The optical permittivity is from r²SCAN in VASP.", "check_against_measurements": {"summary": "Barriers for holes were compared with 18 photoemission values from three groups, mostly of simple oxides on GaN. A change of insulator within one group's values was 0.63 eV off, against 1.03 eV for predicting no change, but among the metal oxides alone it was hardly better than predicting no change. Barriers for electrons failed the same check (1.6 eV off, no better than no change), and oxynitrides, the interface's own dipole and the other properties are unchecked.", "properties": {"barrier for holes": {"bar": "missed, with an error in a change of 0.63 eV, where 0.5 was allowed and predicting no change gives 1.03", "least_change_taken_as_resolved": "0.65 eV"}}, "failed": {"barrier for electrons": "an error in a change of 1.63 eV, against a bar of 0.50 and 1.60 for predicting no change"}}, "known_limit": "Against 12 measured cases on GaN and SiC, ten of this method's conduction edges were within about 0.8 eV, as often high as low. MgO's was about 3 eV too low, and that of an oxide of Al and Ti 1.5 eV too high. So a change in the barrier for electrons between insulators was no better than predicting none.", "caveats": ["By our own rule, a cell is partly crystallised if its cations' strongest Bragg peak is over half a perfect crystal's. Glassy ones have 0.15 to 0.4 of it, and some lie between.", "The hybrid's gaps of these glasses can miss those of real films by about 2 eV either way. Silica's is 9.9 eV against a measured 8.9 (Afanas'ev and Stesmans, 2000), and MgO's barriers on GaN are 2.3 eV for holes and 0.1 for electrons, against a measured 1.2 and 2.8 (Supardan and colleagues, 2019)."], "quench_ps": 14.7, "partly_crystallised": false, "density_g_cm3": 4.35, "optical_permittivity_zz": 3.505, "gap_ev": {"r2scan": 4.336, "hse06": 5.455, "dielectric_dependent_pbe0": 6.557, "dielectric_dependent_pbe0_with_vibrations": 6.299}, "cations": {"Ge": {"anions_around": 4.071, "median_bond_angstrom": 1.75}, "Zr": {"anions_around": 5.952, "median_bond_angstrom": 2.106}}, "largest_force_left_ev_angstrom": 0.06, "structure_from_learned_potential": {"lattice_angstrom": [[11.566, 0.0, 0.0], [0.0, 11.566, 0.0], [0.0, 0.0, 11.566]], "sites_fractional": [["O", 0.3987, 0.1772, 0.5261], ["Ge", 0.154, 0.1526, 0.2439], ["Zr", 0.3904, 0.0128, 0.5864], ["O", 0.6352, 0.2092, 0.5768], ["Ge", 0.3892, 0.8695, 0.0887], ["O", 0.9872, 0.4615, 0.1453], ["O", 0.6702, 0.4993, 0.1569], ["Ge", 0.8209, 0.5475, 0.3968], ["O", 0.4554, 0.859, 0.6749], ["O", 0.7239, 0.2791, 0.2121], ["Zr", 0.5599, 0.1259, 0.8836], ["O", 0.7882, 0.0708, 0.4323], ["O", 0.7983, 0.4624, 0.9533], ["Zr", 0.4892, 0.2732, 0.6466], ["O", 0.3863, 0.9256, 0.4397], ["O", 0.1709, 0.056, 0.8314], ["O", 0.2011, 0.6684, 0.9655], ["O", 0.2261, 0.9978, 0.6107], ["O", 0.5971, 0.9651, 0.8616], ["Zr", 0.2563, 0.0917, 0.9699], ["O", 0.9867, 0.6038, 0.3838], ["O", 0.9597, 0.6298, 0.7652], ["Zr", 0.5684, 0.6275, 0.0699], ["O", 0.1992, 0.8116, 0.7644], ["O", 0.5418, 0.6791, 0.2427], ["O", 0.4305, 0.4698, 0.3287], ["O", 0.9064, 0.8602, 0.3915], ["Zr", 0.0829, 0.5719, 0.0374], ["O", 0.6012, 0.0761, 0.2157], ["O", 0.8727, 0.4269, 0.3217], ["O", 0.1751, 0.5445, 0.1927], ["Zr", 0.6638, 0.4105, 0.8315], ["Zr", 0.2734, 0.6672, 0.8154], ["Zr", 0.5838, 0.4006, 0.2865], ["O", 0.4348, 0.6955, 0.8584], ["O", 0.3109, 0.4802, 0.8533], ["O", 0.7324, 0.5508, 0.755], ["O", 0.1812, 0.2518, 0.4872], ["Zr", 0.4217, 0.3994, 0.9819], ["O", 0.313, 0.9244, 0.9729], ["Zr", 0.2714, 0.8886, 0.3219], ["O", 0.5017, 0.2571, 0.34], ["O", 0.0796, 0.4461, 0.9147], ["O", 0.5185, 0.8065, 0.0419], ["O", 0.3863, 0.396, 0.5619], ["O", 0.7805, 0.6638, 0.3057], ["Zr", 0.4551, 0.1582, 0.1946], ["Ge", 0.7046, 0.0804, 0.5562], ["O", 0.1642, 0.0272, 0.3242], ["O", 0.1794, 0.305, 0.7237], ["Zr", 0.837, 0.622, 0.8869], ["Ge", 0.1497, 0.9456, 0.7284], ["O", 0.5623, 0.4966, 0.9413], ["O", 0.3233, 0.6871, 0.4056], ["Zr", 0.3312, 0.3099, 0.4158], ["Zr", 0.0632, 0.4442, 0.3067], ["O", 0.0017, 0.9497, 0.6961], ["Ge", 0.828, 0.1825, 0.939], ["O", 0.3218, 0.7716, 0.185], ["O", 0.0515, 0.7498, 0.5446], ["Zr", 0.3283, 0.5989, 0.2561], ["Zr", 0.5665, 0.7998, 0.8475], ["O", 0.2053, 0.5901, 0.6541], ["O", 0.0288, 0.4259, 0.559], ["O", 0.4651, 0.1145, 0.7348], ["Zr", 0.0144, 0.5963, 0.6116], ["Ge", 0.8097, 0.957, 0.3341], ["O", 0.0709, 0.2745, 0.2746], ["O", 0.5977, 0.9715, 0.543], ["Ge", 0.9301, 0.0801, 0.7116], ["O", 0.6675, 0.4909, 0.4237], ["O", 0.9782, 0.1969, 0.6299], ["Zr", 0.8268, 0.4062, 0.1283], ["Ge", 0.7317, 0.1319, 0.1718], ["O", 0.8475, 0.0427, 0.2138], ["Ge", 0.5751, 0.8268, 0.5886], ["Ge", 0.0917, 0.2938, 0.5984], ["Ge", 0.0174, 0.7577, 0.3988], ["O", 0.6022, 0.4126, 0.6633], ["O", 0.6157, 0.731, 0.4757], ["O", 0.6859, 0.7034, 0.9422], ["O", 0.4762, 0.6118, 0.6045], ["Ge", 0.6509, 0.7384, 0.3262], ["O", 0.7183, 0.1063, 0.0187], ["O", 0.2955, 0.2162, 0.2604], ["Zr", 0.3284, 0.5658, 0.5326], ["O", 0.6581, 0.7532, 0.6932], ["O", 0.4384, 0.1259, 0.0075], ["O", 0.7192, 0.2389, 0.8464], ["O", 0.9315, 0.11, 0.8614], ["Ge", 0.1968, 0.377, 0.8537], ["O", 0.7862, 0.0483, 0.679], ["O", 0.8868, 0.2626, 0.0479], ["O", 0.9403, 0.6606, 0.0169], ["O", 0.2725, 0.282, 0.9497], ["O", 0.4126, 0.5479, 0.0932], ["O", 0.1488, 0.112, 0.098], ["O", 0.2253, 0.4681, 0.3958], ["Zr", 0.6469, 0.5705, 0.5993], ["O", 0.3746, 0.9856, 0.1931], ["O", 0.5051, 0.3076, 0.8406], ["O", 0.8312, 0.5848, 0.5453], ["O", 0.4927, 0.3193, 0.121], ["O", 0.1268, 0.7895, 0.3067], ["O", 0.6828, 0.8819, 0.2974]]}, "structure_after_r2scan": {"lattice_angstrom": [[11.574, 0.176, -0.163], [0.176, 11.667, -0.288], [-0.163, -0.288, 11.468]], "sites_fractional": [["O", 0.3883, 0.1657, 0.5349], ["Ge", 0.1492, 0.1632, 0.2192], ["Zr", 0.3957, 0.0013, 0.5849], ["O", 0.6289, 0.2031, 0.5695], ["Ge", 0.3841, 0.8746, 0.0903], ["O", 0.9818, 0.4834, 0.1558], ["O", 0.6661, 0.4939, 0.1634], ["Ge", 0.8122, 0.5443, 0.402], ["O", 0.4626, 0.8561, 0.6754], ["O", 0.7271, 0.2777, 0.2114], ["Zr", 0.5695, 0.1198, 0.8848], ["O", 0.7888, 0.067, 0.4382], ["O", 0.8, 0.468, 0.9632], ["Zr", 0.4906, 0.2685, 0.6497], ["O", 0.4023, 0.9353, 0.4254], ["O", 0.2036, 0.0544, 0.7887], ["O", 0.1973, 0.6712, 0.974], ["O", 0.2322, 0.9515, 0.5707], ["O", 0.5942, 0.956, 0.8724], ["Zr", 0.2626, 0.0915, 0.9471], ["O", 0.9978, 0.611, 0.3948], ["O", 0.9653, 0.6204, 0.7701], ["Zr", 0.5749, 0.6224, 0.0737], ["O", 0.1842, 0.8126, 0.7652], ["O", 0.5378, 0.6888, 0.2444], ["O", 0.4355, 0.4914, 0.3309], ["O", 0.9008, 0.8531, 0.3936], ["Zr", 0.0848, 0.5817, 0.0535], ["O", 0.603, 0.0792, 0.2021], ["O", 0.877, 0.4283, 0.3266], ["O", 0.1832, 0.552, 0.2083], ["Zr", 0.6704, 0.4065, 0.835], ["Zr", 0.2583, 0.6679, 0.8175], ["Zr", 0.572, 0.3975, 0.2868], ["O", 0.4213, 0.6966, 0.8439], ["O", 0.3038, 0.4803, 0.8559], ["O", 0.7425, 0.536, 0.7566], ["O", 0.1641, 0.2305, 0.4945], ["Zr", 0.4227, 0.4006, 0.9771], ["O", 0.3108, 0.925, 0.9689], ["Zr", 0.2623, 0.9099, 0.3261], ["O", 0.4913, 0.2598, 0.3403], ["O", 0.0802, 0.4483, 0.9342], ["O", 0.5085, 0.799, 0.0426], ["O", 0.3885, 0.3843, 0.5595], ["O", 0.7754, 0.6572, 0.3094], ["Zr", 0.4523, 0.1602, 0.1895], ["Ge", 0.705, 0.0761, 0.5604], ["O", 0.1547, 0.0428, 0.3024], ["O", 0.1593, 0.3175, 0.7223], ["Zr", 0.8394, 0.6201, 0.8916], ["Ge", 0.1538, 0.9371, 0.6967], ["O", 0.5612, 0.4953, 0.9386], ["O", 0.3153, 0.6793, 0.4125], ["Zr", 0.3098, 0.286, 0.4279], ["Zr", 0.0663, 0.4529, 0.3153], ["O", 0.0089, 0.9716, 0.6637], ["Ge", 0.8411, 0.1822, 0.9425], ["O", 0.3149, 0.7881, 0.1896], ["O", 0.0435, 0.7583, 0.5637], ["Zr", 0.3405, 0.618, 0.2516], ["Zr", 0.5566, 0.7933, 0.8551], ["O", 0.2055, 0.5866, 0.6492], ["O", 0.0243, 0.429, 0.5387], ["O", 0.4802, 0.1076, 0.7318], ["Zr", 0.0162, 0.5991, 0.6119], ["Ge", 0.809, 0.9535, 0.3346], ["O", 0.0681, 0.2847, 0.2618], ["O", 0.6068, 0.9626, 0.5538], ["Ge", 0.9327, 0.0944, 0.7068], ["O", 0.6688, 0.4838, 0.4274], ["O", 0.9542, 0.2193, 0.6333], ["Zr", 0.83, 0.408, 0.1372], ["Ge", 0.7357, 0.1305, 0.1718], ["O", 0.8472, 0.0353, 0.2178], ["Ge", 0.5891, 0.8224, 0.6003], ["Ge", 0.0732, 0.2989, 0.5936], ["Ge", 0.0219, 0.7627, 0.4137], ["O", 0.6011, 0.4063, 0.6678], ["O", 0.6191, 0.7275, 0.4809], ["O", 0.6807, 0.6957, 0.9466], ["O", 0.4811, 0.6005, 0.6], ["Ge", 0.6501, 0.742, 0.3324], ["O", 0.7364, 0.1033, 0.0155], ["O", 0.2903, 0.2185, 0.2535], ["Zr", 0.3315, 0.5549, 0.5265], ["O", 0.6624, 0.7418, 0.706], ["O", 0.439, 0.1249, 0.9982], ["O", 0.7278, 0.2378, 0.8523], ["O", 0.9488, 0.1161, 0.8598], ["Ge", 0.1906, 0.3807, 0.8576], ["O", 0.7877, 0.0562, 0.6877], ["O", 0.8982, 0.2677, 0.0526], ["O", 0.9419, 0.6711, 0.0206], ["O", 0.2764, 0.2819, 0.9393], ["O", 0.4168, 0.5523, 0.089], ["O", 0.1497, 0.1202, 0.0713], ["O", 0.2236, 0.4436, 0.4101], ["Zr", 0.6485, 0.5596, 0.6038], ["O", 0.3731, 0.9965, 0.1909], ["O", 0.5112, 0.3027, 0.8423], ["O", 0.8314, 0.5876, 0.5496], ["O", 0.4875, 0.3212, 0.1214], ["O", 0.1283, 0.8051, 0.3277], ["O", 0.6803, 0.8813, 0.2998]]}, "run_times": ["r²SCAN and HSE06 on the channel's crystal in our DFT code (8 atoms): 8 s on 16 vCPUs (Intel Xeon).", "melt, quench and vibrations of the glass with PET-MAD, 6 runs (105 atoms): 1,960 to 2,184 s each on 4 vCPUs (AMD EPYC).", "r²SCAN relaxation of the glass in our DFT code, 6 runs (105 atoms): 187 to 581 s each on 16 vCPUs (AMD EPYC, Intel Xeon).", "levels of the glass in our DFT code, once with HSE06 and twice with dielectric-dependent PBE0, 6 runs (105 atoms): 316 to 490 s each on 16 vCPUs (AMD EPYC).", "melt and quench of the insulator on the channel with PET-MAD, 10 runs (279 atoms): 527 to 1,954 s each on 16 vCPUs (AMD EPYC, Intel Xeon).", "r²SCAN relaxation of the stack in our DFT code, 10 runs (375 atoms): 231 to 490 s each on 16 vCPUs (Intel Xeon)."]}